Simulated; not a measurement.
{"formula": "Ca2CoH5", "space_group": "I4mm", "property": "effective masses", "method": {"name": "r²SCAN without spin–orbit coupling or phonons, as the bare bands' conductivity masses, averaged over each edge's carriers at 300 K", "program": "The DFT code and BoltzTraP2 26.3.1", "known_error": "We have no test on the edges of a gap that may lie between d levels, whose masses depend strongly on the functional."}, "notes": ["A carrier's mass is the harmonic mean over directions.", "The distance to the next band is the least at one k-point, among the states within 0.1 eV of the edge.", "Coordinates of k are in the reciprocal axes of the conventional cell.", "The remaining notes are on the crystal's structure and ground state.", "r²SCAN puts the magnetic metals Cr, Fe and Co too low in energy beside many of their compounds, so this crystal's energy above the hull may be too high."], "caution": "Some of these results are doubtful; see the notes after them.", "structure": {"cell": {"a": 4.911, "c": 7.104}, "sites": [["Ca", "4b", 0, 0.5, 0], ["Co", "2a", 0, 0, 0.2386], ["H", "2a", 0, 0, 0.0112], ["H", "8c", 0.2226, 0.2226, 0.2562]], "relaxed_in": "r²SCAN", "starting_structure": "a calculated one, made by putting other elements into a structure from the Materials Project or the Crystallography Open Database and relaxing it with the learned potential PET-OMat"}, "values": {"electron_mass_mₑ": 0.94, "electron_masses_by_direction_mₑ": {"in the ab plane": 1.2, "along c": 0.66}, "electron_density_of_states_mass_mₑ": 1.6, "effective_density_of_conduction_states_at_300_K_per_cm3": 5e+19, "conduction_bottom_at": "zone-boundary point k = (0.5, 0.5, 0)", "distance_to_the_next_conduction_band_eV": 1.85, "hole_mass_mₑ": 1.6, "hole_masses_by_direction_mₑ": {"in the ab plane": 1.9, "along c": 1.2}, "hole_density_of_states_mass_mₑ": 2.9, "effective_density_of_valence_states_at_300_K_per_cm3": 1.3e+20, "valence_top_at": "zone-boundary point k = (0.5, 0.5, 0)", "distance_to_the_next_valence_band_eV": 1.28}, "ground_state": {"method": "r²SCAN", "program": "dft", "energy_above_hull_meV_per_atom": 21, "magnetic_order": "none"}, "notes_on_the_results": {"notes": ["HSE06 puts the conduction bottom at zone-boundary point k = (0, 0, 1), so the electrons' masses may differ from these.", "The gap of these bands, 0.48 eV, is well under HSE06's with spin–orbit coupling, 1.24, but HSE06 can overstate the gaps of such compounds, so either may be the nearer.", "The remaining notes are on the crystal's structure and ground state.", "In r²SCAN, a gap as narrow as this crystal's is often half the real one, or less."]}, "run_times": {"this_property": ["r²SCAN single point with band energies, 5 runs (8 atoms, 245 k-points): from 12 s (bands at 66 k-points) to 27 s (bands at 320 k-points) on 4 vCPUs (Intel Xeon), summing to 1.7 min.", "BoltzTraP2, band interpolation and Boltzmann transport (8 atoms, 2 bands, 385 irreducible k-points): 6 s on 4 vCPUs (AMD EPYC).", "Together these used 7.1 vCPU-minutes."]}}